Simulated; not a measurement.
{"formula": "Rb3CdNi2F9", "space_group": "P-3m1", "property": "relaxed structure and formation energy", "method": {"name": "r²SCAN+U (U = 2.4 eV on Ni)", "program": "dft", "known_error": "On oxides and halides with a U in our tests, it missed measured formation enthalpies by 0.03 eV per atom and volumes by 1% on average. Its competing phases and elements may have used any of our builds. Put on one zero, their energies agreed within 0.13 meV per atom in nine of ten, but about one magnetic run in fifty ended in another state."}, "notes": ["A learned potential took the relaxation's first steps, and DFT finished it. No distortion of lower symmetry was looked for, except any that an order of spins or orbitals brings, so the crystal may be unstable against one.", "The hull is built from a list of measured and predicted phases of these elements, in the same method. Most of those were relaxed by a learned potential and then loosely by DFT, which in a few left the potential's cell as it was.", "The energies of the metals with a U, and of O₂, F₂ and Cl₂, each have a shift that is fitted to measured formation enthalpies.", "In our tests on fluorides of Cr and Co, the method favoured the metal's higher valence by about 0.2 eV per metal atom, which bears on the energy above the hull.", "A label such as Rb1 counts that element's sites, in the structure's order.", "The formation energy is relative to bcc Rb, hcp Cd, Ni's fitted energy and F₂'s fitted energy.", "Our list of phases has no other structure of this formula, so none was compared.", "In our tests on five chlorides and bromides, the gap in r²SCAN with a U was up to 1.5 eV too narrow. We have tested no fluoride, whose gap may be several eV too narrow.", "r²SCAN+U can choose the wrong magnetic order, or give one to a crystal that really has none."], "structure": {"cell": {"a": 5.908, "c": 7.259}, "sites": [["Rb", "1a", 0, 0, 0], ["Rb", "2d", "1/3", "2/3", 0.3296], ["Cd", "1b", 0, 0, 0.5], ["Ni", "2d", "1/3", "2/3", 0.8432], ["F", "3e", 0.5, 0, 0], ["F", "6i", 0.175, 0.825, 0.6795]], "relaxed_in": "r²SCAN+U (U = 2.4 eV on Ni)", "before_relaxation": {"source": "a calculated one from the Alexandria database", "space_group": "P-3m1", "cell": {"a": 5.997, "c": 7.368}, "sites": [["Rb", "1a", 0, 0, 0], ["Rb", "2d", "1/3", "2/3", 0.3297], ["Cd", "1b", 0, 0, 0.5], ["Ni", "2d", "1/3", "2/3", 0.8432], ["F", "3e", 0.5, 0, 0], ["F", "6i", 0.1752, 0.8248, 0.6799]]}}, "values": {"formation_energy_eV_per_atom": -2.677, "energy_above_hull_meV_per_atom": 0, "band_gap_eV": 5.1, "gap_is_direct": true, "least_direct_gap_eV": 5.1, "density_g_per_cm3": 4.97, "volume_Å3_per_atom": 14.63, "magnetic_order": "antiferromagnetic", "kind_of_order_is_decided_in_this_method": true, "net_moment_μB_per_formula_unit": 0.0, "dimensions_of_bonding": 3, "is_polar": false, "nearest_neighbours_Å": {"Ni–F": 2.01, "Cd–F": 2.21, "Rb–F": 2.94}, "neighbours": {"Rb1": "12 F (6 at 2.94 and 6 at 2.95 Å) [RbF₁₂ cuboctahedron]", "Rb2": "12 F (3 at 2.94, 6 at 2.96 and 3 at 3.01 Å) [RbF₁₂ cuboctahedron]", "Cd": "6 F at 2.21 Å [CdF₆ octahedron]", "Ni": "6 F (3 at 2.01 and 3 at 2.05 Å) [NiF₆ octahedron]", "F1": "2 Ni at 2.05 Å (180° apart) and 4 Rb (2 at 2.94 and 2 at 2.95 Å)", "F2": "1 Ni at 2.01 Å, 1 Cd at 2.21 Å (Ni–F–Cd 180°) and 4 Rb (1 at 2.94, 2 at 2.96 and 1 at 3.01 Å)"}, "shortest_distances_of_other_pairs_Å": {"Rb–Ni": 3.53, "Rb–Cd": 3.63}, "lowest_mixture_of_other_formulas": [{"formula": "RbNiF3", "space_group": "Pm-3m", "share_of_atoms": 0.667, "formation_energy_eV_per_atom": -2.649, "structure_is_by_analogy": true}, {"formula": "RbCdF3", "space_group": "Pm-3m", "share_of_atoms": 0.333, "formation_energy_eV_per_atom": -2.724, "structure_is_from": "the Materials Project"}], "energy_above_that_mixture_meV_per_atom": -3}, "notes_on_the_results": {"notes": ["Through its 6 F, Cd shares corners with 6 Ni. Through its 6 F, Ni shares corners with 3 Cd and 3 Ni (Ni–F–Ni 180°). That count leaves out Rb.", "The RbNiF₃ in the mixture lies 2 meV per atom below a measured form, which is in space group P6_3/mmc (COD 1526766).", "Occupations of the d shells' natural orbitals, out of 1 for each spin, with U = 2.4 eV on Ni: Ni, majority 1.00 × 5 and minority 1.00 × 3, 0.10 × 2.", "The band gap is direct, at Γ. The valence bands are as high at A, to within 0.01 eV."]}, "run_times": {"relaxation_and_ground_state": ["The learned potential PET-OMat, first guess at the structure, which DFT may not use (15 atoms): 8 s on 4 vCPUs (AMD EPYC).", "r²SCAN+U single point, 6 runs: from 14 s (15 atoms, 4×4×4 k-mesh, light settings) to 62 s (30 atoms, 32 k-points, spin-polarised, light settings) on 4 vCPUs (Intel Xeon), summing to 3.6 min.", "r²SCAN+U single point, 6 runs (spin-polarised): from 8 s to 18 s (both of those: 30 atoms, 32 k-points, light settings) on 16 vCPUs, summing to 78 s.", "r²SCAN+U relaxation (15 atoms, 4×4×4 k-mesh, spin-polarised, 5 steps): 18 s on 16 vCPUs (Intel Xeon).", "r²SCAN+U single point with band energies, 2 runs (15 atoms, 240 k-points, spin-polarised): 22 s (bands at 22 k-points) and 25 s (bands at 39 k-points) on 16 vCPUs (Intel Xeon).", "Together these used 53 vCPU-minutes."]}}